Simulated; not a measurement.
{"formula": "MnPd6Au", "space_group": "P4/mmm", "property": "magnetic moments under pressure", "method": {"name": "r²SCAN, from cells of slightly less and more volume with the shape and atoms relaxed, at 0 K", "program": "dft", "known_error": "In our tests of r²SCAN on three strongly magnetic metals, the net moment's fall with pressure was within 12% of the measured one in two of them, but three times too small in YFe₂, and in 29 crystals whose d ln m/d ln V was 1 or more, another meta-GGA found no magnetic order in half, and typically differed by a factor of two in the rest."}, "notes": ["The values leave out spin–orbit coupling.", "The remaining notes are on the crystal's structure and ground state.", "r²SCAN can give a metal moments that are too large, or that the real one lacks, and can choose the wrong order."], "structure": {"cell": {"a": 3.922, "c": 7.91}, "sites": [["Mn", "1a", 0, 0, 0], ["Pd", "1c", 0.5, 0.5, 0], ["Pd", "1d", 0.5, 0.5, 0.5], ["Pd", "4i", 0, 0.5, 0.2429], ["Au", "1b", 0, 0, 0.5]], "relaxed_in": "r²SCAN", "starting_structure": "a calculated one from the Alexandria database"}, "values": {"log_moment_slope_with_log_volume": 0.36, "hydrostatic_bulk_modulus_GPa": 168}, "ground_state": {"method": "r²SCAN", "program": "dft", "energy_above_hull_meV_per_atom": 4, "magnetic_order": "antiferromagnetic"}, "notes_on_the_results": {"notes": ["With 2% less and more volume (steps of 0.02 in ln V), and the shape and atoms relaxed, in the same magnetic order, the pressure changes by +3.55 and −3.19 GPa, which is a bulk modulus of 168 GPa. Each 1% of volume changes a by 0.33% and c by 0.34%.", "The integral of the spin density's size, which is 0.71 μB per atom, changes by −0.72% when squeezed and by +0.70% when stretched, so d ln m/d ln V is 0.36."]}, "run_times": {"this_property": ["r²SCAN relaxation in a fixed cell, 7 runs (16 atoms, 392 k-points, spin-polarised): from 26 s to 41 s (both of those: 2 steps) on 16 vCPUs (AMD EPYC), summing to 4.2 min."]}}